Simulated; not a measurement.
{"formula": "SrCl2·2H2O", "space_group": "C2/c", "property": "band gap", "method": {"name": "HSE06, without phonons or spin–orbit coupling, but for the values that name the coupling", "program": "dft"}, "structure": {"cell": {"a": 11.596, "b": 6.359, "c": 6.633, "beta": 106.23}, "sites": [["Sr", "4e", 0, 0.2391, 0.25], ["O", "8f", 0.1094, 0.0837, 0.9734], ["H", "8f", 0.1222, 0.1966, 0.8799], ["H", "8f", 0.1904, 0.0466, 0.057], ["Cl", "8f", 0.1477, 0.4068, 0.6564]], "relaxed_in": "r²SCAN+rVV10", "starting_structure": "a measured one, of the deuterated compound, from the Crystallography Open Database"}, "values": {"band_gap_eV": 6.69, "gap_type": "direct", "valence_top_at": "Γ", "conduction_bottom_at": "Γ", "least_direct_gap_eV": 6.69, "band_gap_with_spin_orbit_eV": 6.68}, "ground_state": {"method": "r²SCAN+rVV10", "program": "dft", "energy_above_hull_meV_per_atom": 0, "band_gap_eV": 5.89, "magnetic_order": "none"}, "notes_on_the_results": {"notes": ["The gap with spin–orbit coupling is HSE06's, less the 0.01 eV that the coupling takes from the gap in r²SCAN on this structure."], "on_the_method": {"known_error": "In our tests on 19 crystals other than halides to which it gave over 6 eV, HSE06 missed the measured gap, mostly an edge of absorption, by 0.65 eV on average, and was usually too narrow."}}, "run_times": {"this_property": ["HSE06 single point with band energies (18 atoms, 3×3×3 k-mesh, bands at 5 k-points): 16 s on 16 vCPUs (AMD EPYC).", "r²SCAN single point (18 atoms, 48 k-points): 7 s on 4 vCPUs (AMD EPYC).", "r²SCAN single point (18 atoms, 180 k-points): 5 s on 16 vCPUs (AMD EPYC).", "r²SCAN single point with band energies (18 atoms, 48 k-points, bands at 92 k-points): 8 s on 16 vCPUs (AMD EPYC).", "r²SCAN single point with band energies (18 atoms, 48 k-points, bands at 5 k-points): 7 s on 4 vCPUs (AMD EPYC).", "r²SCAN+SOC single point with band energies (18 atoms, 48 k-points, with a search for the band edges over many further k-points): 9 s on 16 vCPUs (AMD EPYC).", "Together these used 11 vCPU-minutes.", "Of these, the runs added for a study of the band edges with spin–orbit coupling (methods run: r²SCAN, r²SCAN+SOC) used 6.8 vCPU-minutes.", "A calculation may also rest on runs that weren't added for it."]}}